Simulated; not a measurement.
{"material": "amorphous Sn₆₉W₁₆Zn₁₅ oxide", "nominal_atomic_percent": {"O": 66.78, "Sn": 22.92, "W": 5.32, "Zn": 4.98}, "how_its_cells_were_made": "The learned potential PET-MAD-S 1.6 cooled 6 melts of about 100 atoms (starting temperature 3300 to 3600 K) at 73 to 79 K/ps, with its pressure corrected to DFT's, to 45% of their starting temperature, and then to 300 K in a few ps. VASP, in r²SCAN+rVV10 without spin, then relaxed each glass's atoms and volume at 0 K. Springs kept the hot anions from pairing. So fast a quench leaves more disorder than a real glass has, and the composition may really crystallise or unmix.", "cells": 6, "density": {"method": "The volume that VASP's r²SCAN+rVV10 gave after the learned potential's quench.", "known_error": "It was 4% from the measured density (root mean square) in 45 oxide glasses and dense films.", "g_per_cm3": 6.37}, "thermal_conductivity": {"method": "Calculated by the harmonic theory of Allen and Feldman, in r²SCAN+rVV10 without spin, by our plane-wave PAW DFT code. That relaxed each cell's atoms again at its volume, to 0.003 eV/Å, and found its force constants by perturbation theory, at 500 eV and Γ. They were interpolated to 4×4×4 wavevectors, with the long-ranged forces of the Born charges. A mode's diffusivity sums its couplings to the others by the heat flux, and we gave that sum's delta function a Gaussian's standard deviation of 1 to 1.1 meV, which is four spacings of the lower half of the modes. The modes have Bose–Einstein statistics, and the structure is frozen at every temperature. Anharmonicity, the long free paths of sound waves, any electrons' heat and a film's interfaces are left out.", "known_error": "It usually reads low, and it failed its check on films. For about 55 bulk oxide glasses at room temperature, it gave a median 0.8 of the measured value, and 0.65 to 1.1 for eight in ten. About a quarter of those were measured as diffusivities, which we multiplied by our own heat capacities. For 19 oxide and nitride films the median was 0.8 too, but that range was 0.5 to 1.6, and it predicted the changes between one laboratory's films no better than assuming none. In–Zn and In–Ga–Zn oxides read 0.45 to 0.75, and no oxide of Hf or Zr could be checked. Other temperatures are nearly unchecked, and the cold values can be much lower still, as Si₃N₄'s was at 100 K.", "numerical_tests": "In tests on three to fourteen oxide cells each, other k-points, a higher cutoff or HSE06 moved the value at 300 K by under 2%. Twice the atoms moved Al₂O₃'s by 2%, and SiO₂'s by −1 ± 8%. VASP's force constants, with our own sum, agreed within 3% in two cells.", "cautions": ["Some of these results are doubtful; see the notes after them."], "at_300_k_w_per_m_k": 0.689, "its_standard_error_over_the_cells": 0.03, "by_cell_at_300_k_w_per_m_k": {"1": 0.623, "2": 0.776, "3": 0.651, "4": 0.681, "5": 0.63, "6": 0.773}, "thermal_diffusivity_at_300_k_mm2_per_s": 0.294, "by_temperature_w_per_m_k": {"100 K": 0.386, "150 K": 0.507, "200 K": 0.59, "250 K": 0.648, "300 K": 0.689, "400 K": 0.741, "500 K": 0.77, "600 K": 0.787}, "notes_on_the_results": {"cautions": ["In cell 6, the Bragg reflections are near or over our limit for a glass, so there may be some crystalline order."]}}, "minimum_thermal_conductivity": {"method": "Cahill and Pohl's formula, for comparison, with the speeds of sound from Voigt's averages of VASP's r²SCAN+rVV10 elastic constants. For those a learned potential proposed how the ions follow a strain.", "known_error": "For about 75 oxides and nitrides, the value at 300 K was a median 1.0 times the measured one, and 0.7 to 1.6 for eight in ten. Such cells' Young's moduli average about a fifth under the measured ones, so the speeds are probably a tenth low.", "longitudinal_and_transverse_speeds_km_per_s": [4.65, 2.49], "at_300_k_w_per_m_k": 0.87, "at_high_temperature_w_per_m_k": 0.96}, "thermodynamics": {"method": "Our harmonic sums over the same r²SCAN+rVV10 modes of our DFT code, at constant volume.", "known_error": "They weren't checked against measurements. They leave out anharmonicity, expansion, the glass transition and the configurational entropy.", "heat_capacity_j_per_g_k": {"100 K": 0.16, "150 K": 0.234, "200 K": 0.292, "250 K": 0.335, "300 K": 0.367, "400 K": 0.41, "500 K": 0.434, "600 K": 0.449}, "vibrational_entropy_at_300_k_j_per_k_and_mole_of_atoms": 20.4, "zero_point_energy_mev_per_atom": 69.2}, "vibrations": {"method": "Our sums over the same harmonic r²SCAN+rVV10 modes and Allen–Feldman diffusivities of our DFT code, with the cells pooled. A participation ratio is 1 where all atoms share a mode's energy equally.", "known_error": "They weren't checked against measurements. In four cells of various glasses, VASP's wavenumbers agreed within about 5 cm⁻¹ (root mean square). So small a cell describes the lowest band poorly, and overstates a localised mode's participation ratio.", "columns": ["per cent of the modes", "their mean diffusivity in mm²/s", "per cent of the conductivity at 300 K", "their mean participation ratio at Γ", "per cent of the infrared intensity at Γ, by the Born charges of every cell"], "by_wavenumber_per_cm": {"0 to 100": [10.4, 0.515, 23.9, 0.26, 1.1], "100 to 200": [19.5, 0.367, 31.1, 0.35, 6.1], "200 to 300": [16.9, 0.276, 18.8, 0.39, 11.9], "300 to 400": [12.4, 0.192, 8.6, 0.3, 13.4], "400 to 500": [11.7, 0.182, 6.6, 0.22, 17.7], "500 to 600": [9.6, 0.211, 5.3, 0.18, 17.4], "600 to 700": [8.2, 0.189, 3.4, 0.16, 12.7], "700 to 800": [6.3, 0.154, 1.7, 0.12, 9.8], "800 to 900": [2.8, 0.117, 0.4, 0.06, 6.6], "900 to 1000": [2.1, 0.047, 0.1, 0.05, 3.3], "1000 to 1100": [0.2, 0.002, 0.0, 0.02, 0.2]}}, "dielectric_response": {"method": "Perturbation theory in r²SCAN+rVV10 by our DFT code, on a shifted 2×2×2 mesh, with the ions' part from the harmonic modes at Γ. One soft mode can dominate that part in a cell, so these are medians over every cell.", "known_error": "These weren't themselves checked against measurements. In 356 oxide cells both constants were a median 2% above those of a method in VASP, whose static constant erred by about 25% against measured oxides. That one was 1.6 to 1.8 times too high for five of nine films with much La or Zr, and only 0.4 to 0.6 of the four highest measured constants, those of Nb₂O₅, SrTa₂O₆, LaLuO₃ and a bismuth borate.", "electronic_dielectric_constant": 4.09, "static_dielectric_constant": 14.0, "mean_born_charges_e": {"O": -2.02, "Sn": 4.15, "W": 5.37, "Zn": 2.26}}, "run_times": ["r²SCAN+rVV10 relaxation, perturbation theory with a field and Allen–Feldman sums in our DFT code, 6 runs (99 to 103 atoms): 591 to 775 s each on 16 vCPUs (AMD EPYC)."]}